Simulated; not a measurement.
{"formula": "CdZnSe2", "space_group": "P3m1", "property": "point defect", "of": {"defect": "interstitial Se"}, "method": {"name": "HSE06 supercell at one k-point, with the atoms held where r²SCAN+rVV10 left them after a search in PBEsol, and corrected for its size", "program": "VASP 6.6.1, with our DFT code for the band gap and the permittivities, and pydefect 0.10.1 for the correction"}, "notes": ["Charges from +2 to −2 were calculated, in a supercell of 48 atoms whose images lie 10.7 Å apart. There, at one mean-value k-point, away from Γ, VASP relaxed 17 defect structures with PBEsol, and then, with r²SCAN+rVV10, the best at each charge that the defect held. A relaxation stops, often at its first step in the second functional, once it is predicted to gain under 4 meV more in the first or 8 meV in the second, and that gain is counted. One that runs out of steps may have up to 50 meV left. The size correction (after Kumagai and Oba) uses a static permittivity of 9.5 to 9.7 by axis.", "Each charge's spin was chosen at a k-point that splits degenerate levels, and in PBEsol unless another came close there, so a higher one may be the true one. Only its likeliest places were calculated, so a lower one may have been missed. Only the nearest neighbours are listed, so longer bonds may be left out.", "The remaining notes are on the crystal's structure and ground state.", "The gap in r²SCAN+rVV10 is typically 20 to 30% too narrow, by our tests."], "caution": "Some of these results are doubtful; see the notes after them.", "values": {"host_band_gap_eV": 1.76, "stable_charges": [2, 1, 0], "transition_levels": [{"charges": "+2/+1", "above_valence_band_eV": 0.08, "below_conduction_band_eV": 1.68}, {"charges": "+1/0", "above_valence_band_eV": 0.19, "below_conduction_band_eV": 1.57}]}, "structure": {"cell": {"a": 4.13, "c": 6.857}, "sites": [["Cd", "1a", 0, 0, 0], ["Zn", "1b", "1/3", "2/3", 0.492], ["Se", "1a", 0, 0, 0.3836], ["Se", "1b", "1/3", "2/3", 0.8476]], "relaxed_in": "r²SCAN+rVV10", "starting_structure": "a calculated one from the Open Quantum Materials Database"}, "ground_state": {"method": "r²SCAN+rVV10", "program": "our DFT code", "energy_above_hull_meV_per_atom": 29, "magnetic_order": "none"}, "notes_on_the_results": {"notes": ["VASP then ran HSE06 on four of the defect's structures and on the perfect cell, with the atoms held. Those are the states that were stable in r²SCAN or might become so, and the hybrid hasn't tested any other charge. The valence-band top is the perfect cell's highest level, moved by r²SCAN's step from its k-point to the true top, and the gap of 1.8 eV is HSE06's by our DFT code.", "As the Fermi level rises through the gap, the defect's charge goes from +2 to +1, then 0. (+2/+1) lies 0.08 eV above the valence-band top and 1.68 eV below the conduction-band bottom. (+1/0) lies 0.19 eV above the valence-band top and 1.57 eV below the conduction-band bottom. No negative state was found to be stable in the gap.", "Counting from the valence-band top, the study from r²SCAN+rVV10's energies, in the same gap, has (+1/0) at 0.18 eV.", "At a charge of 0, it has 1 Zn at 2.38 Å, 1 Se at 2.39 Å and 1 Cd at 2.72 Å, and one Se atom has moved 1.2 Å away from it. At a charge of +1, with one unpaired electron and 69% of the atoms' spin on two Se, it has 1 Se at 2.33 Å, 1 Zn at 2.43 Å and 1 Cd at 2.83 Å, and one Se atom has moved 1.1 Å away from it. At a charge of +2, it has 2 Se at 2.38 to 2.41 Å and 1 Zn at 2.51 Å, and 2 Se atoms have moved 0.8 to 1.0 Å off their sites.", "That near the valence-band top, and at so high a charge, (+2/+1) may not lie in the gap at all, given the error of the correction for the cell's size.", "The charge +1 is stable by only 0.06 eV, which is within this method's error, so it may not be stable at all.", "The remaining notes are on the crystal's structure and ground state.", "Another structure of this formula, one built by analogy in space group I-42d, lies 25 meV per atom below the crystal."], "on_the_method": {"known_error": "This sort of defect wasn't checked systematically, but donors' levels deeper than 0.1 eV were 0.3 eV from measured ones on average, and anion vacancies' 0.5 eV."}}, "run_times": {"this_property": ["Our DFT code, r²SCAN single point, 2 runs (4 atoms): 5 s (144 k-points) and 8 s (450 k-points) on 4 vCPUs (AMD EPYC).", "Our DFT code, r²SCAN single point with band energies, 2 runs (4 atoms, 144 k-points): 7 s (bands at 4 k-points) and 10 s (bands at 82 k-points) on 4 vCPUs (AMD EPYC).", "Our DFT code, HSE06 single point (4 atoms, 196 k-points): 22 s on 16 vCPUs (Intel Xeon).", "Our DFT code, r²SCAN single point with band energies (4 atoms, 240 k-points, bands at 4 k-points): 9 s on 4 vCPUs (Intel Xeon).", "Our DFT code, r²SCAN DFPT Γ-point phonons, permittivity and Born charges with their ground state (4 atoms, 288 k-points, 648-point k-mesh for the density and further k-points of its own for the field's response): 41 s on 16 vCPUs (Intel Xeon).", "pydefect, finite-size charge corrections, 20 runs: 2 to 3 s each on 4 vCPUs, summing to 46 s.", "Its runs, timed or not, include those on the perfect crystal, and the semilocal search for the defect's structures."]}}